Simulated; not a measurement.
{"formula": "CaPt2Au3", "space_group": "P6/mmm", "property": "relaxed structure and formation energy", "method": {"name": "r²SCAN", "program": "dft", "known_error": "On alloys and other crystals with few anions or none in our tests, it missed measured formation enthalpies by 0.05 eV per atom and volumes by 1.5% on average. Its competing phases and elements may have used any of our builds. Put on one zero, their energies agreed within 0.13 meV per atom in nine of ten, but about one magnetic run in fifty ended in another state."}, "notes": ["A learned potential took the relaxation's first steps, and DFT finished it. No distortion of lower symmetry was looked for, except any that an order of spins or orbitals brings, so the crystal may be unstable against one.", "The values with spin–orbit coupling rest on a further run, with no atom moved. All the others leave it out.", "The hull is built from a list of measured and predicted phases of these elements, in the same method. Most of those were relaxed by a learned potential and then loosely by DFT, which in a few left the potential's cell as it was.", "In our tests the cohesive energies of 22 transition metals missed by 0.4 eV per atom on average, and a compound carries its elements' errors in proportion.", "The states at the Fermi level are averaged over about 0.1 eV.", "The formation energy is relative to fcc Ca, fcc Pt and fcc Au.", "Our list of phases has no other structure of this formula, so none was compared."], "values": {"formation_energy_eV_per_atom": -0.442, "energy_above_hull_meV_per_atom": 79, "cohesive_energy_eV_per_atom": 4.39, "band_gap_eV": 0.0, "states_at_fermi_level_per_eV_per_atom": 0.31, "unenhanced_sommerfeld_coefficient_mJ_per_K2_per_mol_of_atoms": 0.74, "density_g_per_cm3": 14.41, "volume_Å3_per_atom": 19.61, "magnetic_order": "none", "formation_energy_with_spin_orbit_eV_per_atom": -0.436, "band_gap_with_spin_orbit_eV": 0.0, "states_at_fermi_level_with_spin_orbit_per_eV_per_atom": 0.36, "dimensions_of_bonding": 3, "is_polar": false, "nearest_neighbours_Å": {"Au–Au": 2.74, "Pt–Au": 2.76, "Ca–Pt": 3.16}, "neighbours": {"Ca": "6 Pt at 3.16 Å and 12 Au at 3.55 Å", "Pt": "6 Au at 2.76 Å, 3 Pt at 3.16 Å and 3 Ca at 3.16 Å", "Au": "4 Au at 2.74 Å, 4 Pt at 2.76 Å and 4 Ca at 3.55 Å [distorted icosahedron]"}, "lowest_mixture_of_other_formulas": [{"formula": "Ca3Pt7Au2", "space_group": "R-3m", "share_of_atoms": 0.571, "formation_energy_eV_per_atom": -0.798, "structure_is_from": "Alexandria"}, {"formula": "Au", "share_of_atoms": 0.262}, {"formula": "CaAu6", "space_group": "C2/c", "share_of_atoms": 0.167, "formation_energy_eV_per_atom": -0.388, "structure_is_from": "OQMD"}], "energy_above_that_mixture_meV_per_atom": 79}, "structure": {"cell": {"a": 5.472, "c": 4.537}, "sites": [["Ca", "1a", 0, 0, 0], ["Pt", "2c", "1/3", "2/3", 0], ["Au", "3g", 0.5, 0, 0.5]], "relaxed_in": "r²SCAN", "before_relaxation": {"source": "a calculated one from the Alexandria database", "space_group": "P6/mmm", "cell": {"a": 5.541, "c": 4.554}, "sites": [["Ca", "1a", 0, 0, 0], ["Pt", "2c", "1/3", "2/3", 0], ["Au", "3g", 0.5, 0, 0.5]]}}, "notes_on_the_results": {"notes": ["No lower state came from starting with parallel spins."]}, "run_times": {"relaxation_and_ground_state": ["The learned potential PET-MAD, first guess at the structure, which DFT may not use (6 atoms): 12 s on 4 vCPUs (AMD EPYC).", "r²SCAN single point, 5 runs (6 atoms): from 6 s (392 k-points, light settings) to 20 s (392 k-points, spin-polarised, light settings) on 4 vCPUs (Intel Xeon), summing to 54 s.", "r²SCAN relaxation (6 atoms, 441 k-points, 5 steps): 15 s on 4 vCPUs (Intel Xeon).", "r²SCAN relaxation (6 atoms, 891 k-points, 4 steps): 6 s on 16 vCPUs (AMD EPYC).", "r²SCAN single point with band energies (6 atoms, 441 k-points, bands at 166 k-points): 19 s on 4 vCPUs (Intel Xeon).", "r²SCAN single point with density of states (6 atoms, 189 k-points, 1,512-point k-mesh for the density of states): 22 s on 4 vCPUs (Intel Xeon).", "r²SCAN+SOC single point with density of states (6 atoms, 189 k-points, 1,512-point k-mesh for the density of states): 20 s on 16 vCPUs (Intel Xeon).", "Together these used 15 vCPU-minutes."]}}